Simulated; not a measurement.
{"step": "NbH2(Cp)* → NbH2* + (Cp)*", "abbreviations": {"Cp": "cyclopentadienyl, C5H5"}, "face": "NbSi₂(10-12)", "about": "Part of a network of reactions for the thermal atomic layer deposition of NbSi2 on itself. The slab was cut from the crystal at rev-vdW-DF2's lattice (a = 4.810, c = 6.607 Å), and is 7.6 Å thick, with its lowest 52% of atoms held and Si outermost. In rev-vdW-DF2 it had the lowest surface energy, by only 1 to 3%, of 24 endings of 6 low-index faces that aren't polar, each in its smallest cell, at chemical potentials midway between those of the film's equilibria with its two neighbouring solids. In rev-vdW-DF2's tests of this slab with Cl, CO and an adatom, a finer k-mesh than the energies' moved an energy of adsorption by up to 0.006 eV (0.5%), a wider cell (where the site was the same) by 0.01 eV (1.0%), and more held layers by 0.03 eV (2.5%), where the percentages are of those energies' mean size.", "method": "Plane-wave PAW DFT in our DFT code. rev-vdW-DF2 made the structures and vibrations, from starts that learned potentials proposed, and r²SCAN+rVV10, optB88-vdW and RPBE are single points on those structures. optB88-vdW is close kin to rev-vdW-DF2, so their agreement shows little, and RPBE has no dispersion, so it binds large fragments too weakly. A star marks what is adsorbed. Each fragment is alone in its cell on a clean face, where a film that grows is crowded and rough. Energies are electronic, with no zero-point energy unless they say so. The slab is Nb27Si60, with its lowest 45 atoms held, in a cell of 1.53 nm² by 25 Å, with a dipole correction. Its k-mesh is 2×2 shifted for structures and 3×3 shifted for energies, which are extrapolated from a Gaussian smearing of 0.2 eV. Each energy had a search for lower electronic states. rev-vdW-DF2's also tested for a magnet, and the other methods have spin only where it found one. Wavenumbers are with the slab held still, so by the reduced mass the stretch of a bond to one of its atoms is too low, by up to about half where that atom is much the lighter. Reactants and products are each at their lowest found, and apart, from runs that aren't among those timed here. Atoms count as bonded within 1.22 times the sum of their covalent radii plus 0.1 Å, and hollows of different stacking aren't told apart.", "search": "The learned potential PET-MAD began 32 scans, and refined the lowest, which it also tried at 24 other places. Another learned potential climbed from 32 copies of the lowest tops. DFT tried 2 of the lowest paths, and a lower one may exist. Moves between sites and conformers are taken to be faster than the step. One calculator jumped between all these structures, which is the likely cause of any warning on its trajectory's energy.", "known_errors": ["Against 15 barriers of small molecules on Ru, Rh, Ir and NiAl, derived from measurements (three are those of functionals that match molecular beams, one of them RPBE), the mean absolute error was 0.41 eV (46% of the mean size) in rev-vdW-DF2, 0.50 (55%) in r²SCAN+rVV10, 0.35 (39%) in optB88-vdW and 0.16 (18%) in RPBE. On average rev-vdW-DF2 put the 7 from the gas 0.56 eV (77%) too low, the 5 splittings on the surface 0.29 eV (31%) too low and the 3 recombinations 0.28 eV (22%) too high. In rev-vdW-DF2, 29 differences between them of over 0.2 eV (0.87 on average) were 58% off, and 86% had the right sign. So rev-vdW-DF2 missed our pass mark (0.2 eV and 25%, with differences under 50% off and 85% right in sign). RPBE met it. Trends between faces are barely tested. No measured case had a halogen, a precursor or a large ligand, or was on Mo or a silicide.", "In all 26 whole reactions that were checked against tabulated enthalpies (of metal halides, carbonyls and RuO₄), all four methods put the way from the gaseous precursor to the film too far uphill, by a mean 1.6 to 1.9 eV a molecule (47% to 57% of the mean size). Their spread doesn't show this error, and how it's shared among the steps is unknown.", "A random 162 steps were searched again on PET-MAD alone, about three times as hard and from another seed. In rev-vdW-DF2 its top was over 0.1 eV lower (about 14% of a typical barrier) in 24, and that much higher in 11. Only 10 of the lower ones were converged saddles that lead to the products, and those were at most 0.5 eV lower.", "As a test of the program alone, VASP made r²SCAN+rVV10 single points on the same structures for 1099 steps of smaller fragments without spin. Its barriers differed from our DFT code's by a mean 0.004 eV (0.6% of their mean size), and by at most 0.03."], "outcome": "On the lowest proposed path DFT couldn't converge this step's saddle, so the barrier is only an estimate, which may be too high or too low. The top is no stationary point: DFT relaxed it with its reacting coordinates held where PET-MAD's path was highest, and with springs on any other bond within the adsorbate that was about to part. Its distances from the slab were held too, as a first relaxation slid away from that point or was otherwise unsound. ", "reaction_energy_eV": {"rev-vdW-DF2": 1.88, "r²SCAN+rVV10": 1.93, "optB88-vdW": 1.87, "RPBE": 1.97, "range": "0.10 eV, 5% of their mean size (0.06 eV without RPBE)", "signs": "agree"}, "in_rev-vdW-DF2": {"apart": {"NbH2(Cp)*": "Nb to 3 Nb and 3 Si; H to 2 Nb (×2)", "NbH2*": "Nb to 3 Nb and 3 Si; H to 2 Nb; H to 1 Nb", "(Cp)*": "C to 1 Nb (×2); C to 1 Si"}, "at_the_top": {"bonds_to_the_slab_Å": {"Nb1–Si(s)": [2.44, 2.72, 2.75, 2.78, 2.94], "Nb1–Nb(s)": [2.8, 3.63], "C8–Si(s)": [1.97], "H12–Nb(s)": [1.9], "H13–Si(s)": [1.68], "H13–Nb(s)": [1.93]}, "own_bonds_Å": {"Nb1–C4": 2.64, "C2–C4": 1.47, "Nb1–C6": 2.5, "C4–C6": 1.4, "C6–C8": 1.5, "C2–C10": 1.38, "C8–C10": 1.5, "Nb1–H12": 1.93, "Nb1–H13": 1.99}, "bader_charge_e": -0.8, "bader_charges_e": {"Nb1": 0.98, "C2": -0.1, "C4": -0.13, "C6": -0.17, "C8": -0.53, "C10": -0.13}, "work_function_eV": {"clean": 4.98, "with_it": 4.19}, "d_band_centre_of_the_bonded_atoms_when_clean_eV": 0.64, "largest_move_of_a_slab_atom_Å": 0.61, "wavenumbers_cm-1": "69 77 117 124 149 189 191 290 318 444 547 622 698 709 760 785 819 828 857 886 925 941 978 1046 1068 1131 1158 1198 1244 1327 1363 1376 1432 1456 3002 3091 3109 3114 3132", "structure_Å": "Nb1 0.00 0.00 0.56; C2 1.00 2.93 2.20; H3 1.97 3.42 2.21; C4 0.77 1.53 2.56; H5 1.54 0.87 2.96; C6 -0.61 1.30 2.60; H7 -1.10 0.50 3.16; C8 -1.32 2.56 2.19; H9 -2.17 2.87 2.82; C10 -0.22 3.55 2.01; H11 -0.39 4.62 1.86; H12 -1.85 -0.04 1.09; H13 -0.26 1.94 0.21; Si(s) -0.09 0.80 -1.75; Nb(s) -2.50 -0.18 -0.69; Nb(s) 0.78 3.34 -0.62; Si(s) 2.33 -1.12 -0.46; Si(s) -1.14 -2.41 0.01; Si(s) 2.34 1.27 -0.13; Si(s) -1.91 2.23 0.34"}}, "notes": ["Past the top further bonds part, to give NbH* + (Cp)* + H*, so the path doesn't end at the equation's products, and any backward rate follows only from detailed balance."], "doubts": ["Some of these results are doubtful; see the notes after them."], "notes_on_the_results": {"doubts": ["NbH2(Cp)* moves an atom of the slab by 1.54 Å, so it doesn't simply lie on the face as that was cut.", "NbH2* moves an atom of the slab by 1.43 Å, so it doesn't simply lie on the face as that was cut.", "The top moves distant atoms of the slab by up to 0.45 Å, so its energy may include a change of the face itself."]}, "run_times": ["a search for a fragment's poses with the learned potential PET-MAD (100 atoms): 2,174 s on 16 vCPUs (Intel Xeon).", "a search for a step's saddles with the learned potential PET-MAD (100 atoms): 1,904 s on 16 vCPUs (AMD EPYC).", "rev-vdW-DF2 search for a saddle and its ends in our DFT code, with the learned potential PET-MAD choosing the steps (100 atoms): 7,041 s on 16 vCPUs (Intel Xeon).", "rev-vdW-DF2 relaxation of a slab in our DFT code (87 atoms): 33 s on 16 vCPUs (AMD EPYC).", "rev-vdW-DF2 single point on a slab in our DFT code, with a search for lower electronic states, 3 runs (87 to 100 atoms): 16 to 341 s each on 16 vCPUs (AMD EPYC, Intel Xeon).", "r²SCAN+rVV10 single point on a slab in our DFT code, with a search for lower electronic states, 2 runs (87 to 100 atoms): 89 to 191 s each on 16 vCPUs (AMD EPYC).", "optB88-vdW single point on a slab in our DFT code, with a search for lower electronic states, 2 runs (87 to 100 atoms): 48 to 187 s each on 16 vCPUs (AMD EPYC, Intel Xeon).", "RPBE single point on a slab in our DFT code, with a search for lower electronic states, 2 runs (87 to 100 atoms): 24 to 50 s each on 16 vCPUs (AMD EPYC).", "searches for saddles and their ends with a learned potential, and not DFT (100 atoms): 38 s on one shared H100.", "rev-vdW-DF2 relaxation of a held top in our DFT code, with the learned potential PET-MAD choosing the steps (100 atoms): 126 s on 16 vCPUs (AMD EPYC).", "rev-vdW-DF2 force constants of an adsorbate by finite differences in our DFT code, 3 runs (100 atoms): 647 to 1,481 s each on 16 vCPUs (Intel Xeon)."]}